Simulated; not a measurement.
{"formula": "Sr6Au5Sb", "space_group": "Immm", "property": "Bader charges", "method": {"name": "r²SCAN, with Bader's analysis of the density", "program": "our DFT code", "known_error": "In our tests on over 100 crystals, our DFT code's and VASP's mean charges of an element differed by 0.01 e in the median, and by about 0.3 e at most, in perchlorates, where our DFT code's match a calculation with all the electrons."}, "notes": ["Sites are numbered by element in the order of the structure's list, and are given only where an element's atoms differ by 0.05 e or more.", "A Bader charge is not an oxidation state: in a salt it's usually smaller, and in an alloy it also counts how the atoms share the space.", "Our own script averages the atoms' charges, and gives any maximum of the density on a bond between two like atoms of a non-metal or metalloid to those atoms.", "Electrons between the atoms, as in an electride, count as an atom's unless the density has a maximum there.", "The values leave out spin–orbit coupling."], "values": {"mean_charges_e": {"Sr": 1.37, "Au": -1.31, "Sb": -1.65}, "charges_of_unlike_sites_e": {"Au1": -1.31, "Au2": -1.36, "Au3": -1.27}, "mean_basin_volumes_Å3": {"Sr": 19.8, "Au": 36.5, "Sb": 43.5}}, "structure": {"cell": {"a": 5.409, "b": 7.749, "c": 16.458}, "sites": [["Sr", "4g", 0, 0.2449, 0], ["Sr", "8l", 0, 0.2518, 0.3319], ["Au", "2b", 0, 0.5, 0.5], ["Au", "4i", 0, 0, 0.1657], ["Au", "4j", 0.5, 0, 0.3274], ["Sb", "2c", 0.5, 0.5, 0]], "relaxed_in": "r²SCAN", "starting_structure": "a calculated one from the Alexandria database"}, "ground_state": {"method": "r²SCAN", "program": "our DFT code", "energy_above_hull_meV_per_atom": 66, "magnetic_order": "none"}, "run_times": {"this_property": ["Our DFT code, r²SCAN single point with Bader charges (12 atoms, 243 k-points): 44 s on 4 vCPUs (AMD EPYC)."]}}